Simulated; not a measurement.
{"formula": "TaMnRu2", "space_group": "Fm-3m", "property": "optical response and colour of a metal", "method": {"name": "r²SCAN", "program": "dft", "known_error": "In our tests on 21 metals, its reflectance near 633 nm missed the measured one by 4 percentage points in the median, but by 19 to 28 in copper, TiN and AuAl₂, and in an earlier test by 38 in VN."}, "notes": ["The spectrum is that of independent particles, without local fields or spin–orbit coupling. The free electrons' damping isn't calculated, but taken as 0.1 eV. The transitions between bands are smeared by 0.1 eV, and their lifetimes, which would smooth peaks and dips, are left out.", "A reflectance is a flat surface's at normal incidence, and the colour is that of its mirror reflection in daylight. They and ε are means over polarisations. The film is free-standing and has that mean ε, and the sunlight is AM1.5G. The sphere is far smaller than the wavelength, and a value for a range is a mean over photon energy.", "These are the figures of the magnetic order that is given, and can change much with that order. The plasma energy and colour can be far off if the moments are false. Its magnetic order, with its orbitals, has less symmetry than the structure, and so adds to any difference between polarisations. Domains, or warmth, would average that part out.", "The lowest plasmon is taken as the first energy at which ε₁ rises through zero with an ε₂ under 2, or under 5 if that zero is sharp. The strongest peak of energy loss can lie far higher. Over 8 eV ε₁ often grazes zero, so the plasmon can be many eV wide, and another zero could have counted. Its energy hasn't been tested against measurement.", "The remaining notes are on the crystal's structure and ground state.", "r²SCAN can give a metal moments that are too large, or that the real one lacks, and can choose the wrong order."], "caution": "The crystal's structure or ground state is in some doubt; see the notes after the results.", "values": {"unscreened_plasma_energy_of_free_electrons_eV": 3.93, "lowest_plasmon_eV": 10.57, "interband_onset_eV": null, "reflectance_percent": {"450 nm": 57, "550 nm": 55, "633 nm": 54, "650 nm": 54}, "permittivity_at_633_nm": {"ε1": 13, "ε2": 27}, "interband_ε2": {"0.5 eV": 54, "0.75 eV": 25, "1 eV": 24, "1.25 eV": 24, "1.5 eV": 29, "2 eV": 26, "3 eV": 27, "5 eV": 14}, "colour_CIELAB": {"L*": 79, "a*": -1, "b*": -2, "C*": 2}, "sunlight_absorbed_by_an_opaque_piece_percent": 43, "daylight_through_a_10_nm_film_percent": 14, "width_of_hyperbolic_range_eV": null, "absorption_of_a_small_sphere_in_water_um2_per_um3": {"400 to 700 nm": 7.7, "700 to 1350 nm": 3.8}, "mean_interband_ε2_from_800_to_2500_nm": 28}, "structure": {"cell": {"a": 6.181}, "sites": [["Ta", "4a", 0, 0, 0], ["Mn", "4b", 0.5, 0.5, 0.5], ["Ru", "8c", 0.25, 0.25, 0.25]], "relaxed_in": "r²SCAN", "starting_structure": "a calculated one from the Open Quantum Materials Database"}, "ground_state": {"method": "r²SCAN", "program": "dft", "energy_above_hull_meV_per_atom": 0, "magnetic_order": "antiferromagnetic"}, "notes_on_the_results": {"notes": ["The free electrons' plasma energy is 3.93 eV (4.0 at 45° from b, 4.0 at 35° from a and 3.7 at 55° from b). The mean ε₁ first rises through zero at 0.85 eV, but with an ε₂ of 26 that is too damped to count as a plasmon. The lowest zero that is sharp, or has little loss, is the plasmon at 10.57 eV.", "Up to 8 eV, the mean ε₂ of the transitions between bands has a local peak of 30 at 2.4 eV. It is already over 1 at 0.3 eV, the lowest energy that is looked at, so no onset is given. A clear window, in which it stays under 1 just above the plasmon, is looked for only where the plasmon lies under 5 eV.", "The absorption of a small sphere of it in water has no strong, clear peak between 0.5 and 5 eV, but rises to 36 μm² per μm³ by 5 eV. The sphere's plasmon needs ε₁ near −3.5 and a small ε₂.", "From 0.83 eV to 0.93 eV, ε₁ is negative for one polarisation and positive for another, and that is the widest of several such stretches. But to count as hyperbolic it has to be larger in size than ε₂ in both, and no such range is 0.05 eV wide. Within that stretch it comes nearest at 0.87 eV, where ε is −4.2 + 24i at 55° from a and 5.1 + 27i at 39° from c.", "The order of its spins splits polarisations that the structure makes alike, so its contrast between polarisations and any hyperbolic range may owe something to that order, and aren't given as values.", "The remaining notes are on the crystal's structure and ground state.", "In its magnetic order, a distortion strains the crystal by up to 0.5% and shifts atoms by up to 0.01 Å, which is averaged out in the structure that is given."]}, "run_times": {"this_property": ["r²SCAN single point with independent-particle optics (8 atoms, 2,048 k-points, 138 bands, k·p interpolation between the k-points, spin-polarised): 1.9 min on 16 vCPUs (AMD EPYC)."]}}